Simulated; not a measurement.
{"material": "amorphous Sc₀.₈Ta₀.₂O₁.₂₄N₀.₃₁ on Si₃Ge", "family": "amorphous insulators on silicon, germanium and other cubic channels", "design": {"channel": "Si3Ge", "host": "Sc", "guest": "Ta", "share": 0.2, "nitrogen": 0.2}, "what": "one periodic stack of amorphous Sc₀.₈Ta₀.₂O₁.₂₄N₀.₃₁ and Si₃Ge(001), with two interfaces", "formula": "Sc40Ta10Ge24N18O74Si64", "method": "A stack is periodic, with two abrupt interfaces on Si₃Ge(001), and has no native oxide, interlayer, hydrogen or fixed charge. The insulator has just enough extra anions to take the electrons of the faces' cut bonds. The channel is an unstrained, ordered cell of eight atoms, and not a random alloy. The insulator was melted and quenched between the faces by the learned potential PET-MAD, with every mass set to 25 u, under restraints that keep the channel whole, its back bonds free of anions, the anions apart and the film unpolarised. Then r²SCAN relaxed it for up to about eight steps at one k-point, with the channel's inner planes held, and lined up the two sides by the potentials at their atoms. The insulator's edges are medians over 6 cells of the glass alone, which PET-MAD quenched and r²SCAN relaxed. They are from PBE0 with 1/ε∞ of exact exchange, in one snapshot of PET-MAD's zero-point and 300 K vibrations. The channel's edges are HSE06's at r²SCAN's lattice, with the valence edge raised as spin–orbit coupling raises r²SCAN's. The code is our DFT code, but for the channel's lattice and spin–orbit shift and the glass's ε∞, which are VASP's.", "check_against_measurements": {"summary": "This method failed its check, against internal photoemission from one group on 12 channels and photoemission from seven groups on silicon. Between channels, a change in the insulator's conduction edge over the channel's valence edge was 0.68 eV off (root mean square), where 0.5 was allowed and predicting no change gives 0.70. A change of insulator was 0.69 eV off for electrons, against 0.64, and 0.87 for holes, against 0.92. Without silica, both were about twice as far off as predicting no change. Against internal photoemission, the conduction edges of insulators other than silica lay 0.5 eV too low on silicon, on average, and 0.5 eV too high on germanium. Barriers for holes were 0.7 eV too high on average, and Al₂O₃'s and HfO₂'s on silicon 0.9 to 2.3 eV too high. Nine of the alloy channels weren't compared, SiGe among them. The channel's gap, which the barrier for electrons subtracts, is unchecked, as are the density, the permittivity and the bonds.", "properties": {}}, "caveats": ["The potential feels no long-range field, and it sets where the ions near the interface end up, and so the interface's dipole. Melting eight pairs again in r²SCAN moved their mean barriers by up to 0.7 eV, and the standard errors leave that out.", "A stack has a gap if r²SCAN gives it over 0.3 eV at its one k-point. The others are averaged in, and the mean is unsound if they are the majority.", "By our own rule, a cell is partly crystallised if its cations' strongest Bragg peak is over half a perfect crystal's. Glassy ones have 0.15 to 0.4 of it, and some lie between.", "The hybrid's gaps of these glasses can miss those of real films by about 2 eV either way. Silica's is 9.9 eV against a measured 8.9 (Afanas'ev and Stesmans, 2000)."], "against_photoemission": "This very pair wasn't compared. In the check's Sc₂O₃ on Si, the insulator's conduction edge over the channel's valence edge is 0.33 eV below one group's measured value, and the barrier for holes is 0.51 eV above what follows from that group's gap of the insulator. Nitrogen moves the valence edge, and this design may miss by another amount.", "this_stack": {"electron_barrier_ev": 1.462, "hole_barrier_ev": 2.247, "r2scan_gap_at_one_k_point_ev": 0.627}, "mean_of_all_stacks": {"electron_barrier_ev": 1.305, "hole_barrier_ev": 2.404, "percent_with_a_gap": 70.0}, "partly_crystallised": false, "strongest_bragg_peak_of_the_cations": 0.396, "mean_atom_of_the_channel_faces": {"bonds_to_insulator_anions": 1.938, "bonds_to_insulator_cations": 0.062, "bonds_along_the_face": 0.0, "share_with_under_four_bonds": 0.062}, "largest_force_left_ev_angstrom": 0.059, "quench_ps": 13.8, "structure_from_learned_potential": {"lattice_angstrom": [[10.99, 0.0, 0.0], [0.0, 10.99, 0.0], [0.0, 0.0, 32.672]], "sites_fractional": [["Si", 0.0238, 0.0267, 0.4226], ["Si", 0.2408, 0.2304, 0.426], ["Si", 0.9883, 0.4937, 0.4276], ["Si", 0.2869, 0.7769, 0.4195], ["Si", 0.4987, 0.9753, 0.4128], ["Si", 0.792, 0.2783, 0.4266], ["Si", 0.53, 0.5346, 0.4212], ["Si", 0.7329, 0.7401, 0.4175], ["Ge", 0.1261, 0.3754, 0.3846], ["Si", 0.3793, 0.1277, 0.38], ["Ge", 0.1274, 0.8761, 0.3816], ["Si", 0.3833, 0.6282, 0.3786], ["Ge", 0.6311, 0.3737, 0.3846], ["Si", 0.8853, 0.1352, 0.3804], ["Ge", 0.6287, 0.8642, 0.3709], ["Si", 0.8813, 0.627, 0.3814], ["Si", 0.0058, 0.2552, 0.3371], ["Ge", 0.2523, 0.0032, 0.3368], ["Si", 0.0017, 0.7502, 0.3382], ["Ge", 0.2507, 0.5002, 0.3388], ["Si", 0.5042, 0.2524, 0.3386], ["Ge", 0.7572, 0.0075, 0.3365], ["Si", 0.4956, 0.7462, 0.3328], ["Ge", 0.754, 0.5013, 0.3381], ["Si", 0.1236, 0.1264, 0.2943], ["Si", 0.3764, 0.3736, 0.2943], ["Si", 0.1236, 0.6264, 0.2943], ["Si", 0.3764, 0.8736, 0.2943], ["Si", 0.6236, 0.1264, 0.2943], ["Si", 0.8764, 0.3736, 0.2943], ["Si", 0.6236, 0.6264, 0.2943], ["Si", 0.8764, 0.8736, 0.2943], ["Si", 0.9986, 0.0014, 0.2532], ["Si", 0.2514, 0.2486, 0.2532], ["Si", 0.9986, 0.5014, 0.2532], ["Si", 0.2514, 0.7486, 0.2532], ["Si", 0.4986, 0.0014, 0.2532], ["Si", 0.7514, 0.2486, 0.2532], ["Si", 0.4986, 0.5014, 0.2532], ["Si", 0.7514, 0.7486, 0.2532], ["Ge", 0.1236, 0.3736, 0.2112], ["Si", 0.3764, 0.1264, 0.2112], ["Ge", 0.1236, 0.8736, 0.2112], ["Si", 0.3764, 0.6264, 0.2112], ["Ge", 0.6236, 0.3736, 0.2112], ["Si", 0.8764, 0.1264, 0.2112], ["Ge", 0.6236, 0.8736, 0.2112], ["Si", 0.8764, 0.6264, 0.2112], ["Si", 0.9986, 0.2486, 0.1682], ["Ge", 0.2514, 0.0014, 0.1682], ["Si", 0.9986, 0.7486, 0.1682], ["Ge", 0.2514, 0.5014, 0.1682], ["Si", 0.4986, 0.2486, 0.1682], ["Ge", 0.7514, 0.0014, 0.1682], ["Si", 0.4986, 0.7486, 0.1682], ["Ge", 0.7514, 0.5014, 0.1682], ["Si", 0.1236, 0.1264, 0.1261], ["Si", 0.3764, 0.3736, 0.1261], ["Si", 0.1236, 0.6264, 0.1261], ["Si", 0.3764, 0.8736, 0.1261], ["Si", 0.6236, 0.1264, 0.1261], ["Si", 0.8764, 0.3736, 0.1261], ["Si", 0.6236, 0.6264, 0.1261], ["Si", 0.8764, 0.8736, 0.1261], ["Si", 0.9984, 0.0038, 0.081], ["Si", 0.2448, 0.255, 0.0841], ["Si", 0.0036, 0.5004, 0.0854], ["Si", 0.2486, 0.7529, 0.0801], ["Si", 0.4975, 0.9987, 0.0871], ["Si", 0.7503, 0.2482, 0.086], ["Si", 0.491, 0.5046, 0.0841], ["Si", 0.7492, 0.7534, 0.0863], ["Ge", 0.1202, 0.3786, 0.0381], ["Si", 0.3778, 0.1286, 0.0471], ["Ge", 0.1101, 0.8708, 0.0318], ["Si", 0.3761, 0.6268, 0.0371], ["Ge", 0.6173, 0.3707, 0.0462], ["Si", 0.8693, 0.1327, 0.0402], ["Ge", 0.61, 0.8641, 0.0453], ["Si", 0.8811, 0.633, 0.0474], ["Si", 0.9493, 0.2981, 0.0], ["Ge", 0.2661, 0.0068, 0.0], ["Si", 0.9919, 0.71, 0.9906], ["Ge", 0.2348, 0.5208, 0.9906], ["Si", 0.5233, 0.2218, 0.0047], ["Ge", 0.7231, 0.003, 0.0034], ["Si", 0.533, 0.7155, 0.9958], ["Ge", 0.7429, 0.5123, 0.0106], ["Ta", 0.4754, 0.8912, 0.6281], ["Sc", 0.4293, 0.3999, 0.7317], ["O", 0.798, 0.0316, 0.8831], ["O", 0.615, 0.1192, 0.9854], ["Sc", 0.6203, 0.5967, 0.5012], ["O", 0.9106, 0.707, 0.9482], ["Sc", 0.1634, 0.813, 0.8434], ["N", 0.833, 0.4654, 0.6665], ["N", 0.7837, 0.9556, 0.5307], ["Sc", 0.4465, 0.141, 0.4838], ["O", 0.8523, 0.404, 0.9854], ["Sc", 0.3976, 0.1742, 0.573], ["O", 0.5019, 0.2948, 0.6888], ["O", 0.2782, 0.541, 0.6151], ["O", 0.7084, 0.7355, 0.6871], ["N", 0.3473, 0.0352, 0.5225], ["Sc", 0.9554, 0.8892, 0.5196], ["O", 0.7438, 0.4642, 0.5283], ["O", 0.1292, 0.6423, 0.8733], ["Sc", 0.6764, 0.3567, 0.6808], ["O", 0.3227, 0.4481, 0.8455], ["Sc", 0.3981, 0.2931, 0.8321], ["O", 0.109, 0.6263, 0.9815], ["O", 0.9213, 0.7358, 0.738], ["O", 0.2056, 0.2023, 0.5674], ["Sc", 0.0431, 0.1381, 0.5887], ["Sc", 0.6609, 0.1385, 0.8635], ["Sc", 0.1677, 0.1382, 0.5087], ["N", 0.7565, 0.7075, 0.592], ["Sc", 0.9907, 0.8917, 0.767], ["N", 0.4906, 0.7112, 0.6274], ["O", 0.3779, 0.6983, 0.88], ["Ta", 0.7167, 0.9134, 0.6817], ["Sc", 0.1603, 0.343, 0.6847], ["O", 0.8878, 0.3864, 0.4436], ["Sc", 0.4052, 0.1432, 0.6696], ["O", 0.8325, 0.5005, 0.7669], ["Ta", 0.4194, 0.1516, 0.9225], ["O", 0.5716, 0.0301, 0.4532], ["O", 0.296, 0.8443, 0.6369], ["O", 0.1084, 0.0059, 0.6256], ["Sc", 0.2084, 0.0862, 0.8494], ["O", 0.5537, 0.212, 0.6078], ["O", 0.7611, 0.2925, 0.7372], ["O", 0.0297, 0.2439, 0.7178], ["O", 0.0488, 0.5556, 0.4667], ["O", 0.5101, 0.5134, 0.5444], ["Sc", 0.2298, 0.9318, 0.5802], ["O", 0.7651, 0.7081, 0.5121], ["O", 0.3092, 0.2069, 0.8833], ["Ta", 0.682, 0.8199, 0.5528], ["Sc", 0.4161, 0.4128, 0.6369], ["Sc", 0.384, 0.4051, 0.5114], ["N", 0.0274, 0.1567, 0.8699], ["O", 0.7805, 0.2756, 0.903], ["O", 0.4541, 0.2725, 0.9637], ["O", 0.2843, 0.0552, 0.7044], ["O", 0.0519, 0.0001, 0.7219], ["Sc", 0.1878, 0.3928, 0.5829], ["Sc", 0.0845, 0.6582, 0.7363], ["O", 0.9604, 0.9914, 0.4662], ["Sc", 0.714, 0.1188, 0.6098], ["O", 0.276, 0.1736, 0.8025], ["Sc", 0.3064, 0.6655, 0.6592], ["O", 0.1747, 0.747, 0.6945], ["O", 0.4742, 0.4891, 0.465], ["N", 0.653, 0.6245, 0.9814], ["O", 0.2966, 0.9269, 0.863], ["Sc", 0.6667, 0.627, 0.6378], ["O", 0.7696, 0.2089, 0.4709], ["O", 0.6844, 0.7548, 0.7873], ["N", 0.2808, 0.4989, 0.9388], ["O", 0.3653, 0.5149, 0.6896], ["O", 0.6008, 0.4517, 0.627], ["O", 0.0936, 0.9824, 0.8135], ["Ta", 0.2794, 0.5616, 0.8863], ["O", 0.8765, 0.7025, 0.8429], ["O", 0.758, 0.9073, 0.9625], ["O", 0.7328, 0.3043, 0.8266], ["O", 0.8634, 0.9499, 0.8085], ["O", 0.5129, 0.2552, 0.5241], ["N", 0.5303, 0.7586, 0.5284], ["O", 0.1347, 0.121, 0.4392], ["Sc", 0.9519, 0.6208, 0.8927], ["O", 0.296, 0.2784, 0.6466], ["Sc", 0.4068, 0.6501, 0.5701], ["O", 0.393, 0.8825, 0.4336], ["O", 0.7766, 0.8528, 0.4453], ["Sc", 0.1555, 0.6466, 0.5098], ["O", 0.0125, 0.2248, 0.5266], ["O", 0.7487, 0.5824, 0.8944], ["N", 0.6363, 0.6359, 0.4374], ["N", 0.2779, 0.7724, 0.5493], ["N", 0.8206, 0.9954, 0.6458], ["O", 0.2527, 0.7395, 0.4662], ["O", 0.514, 0.3437, 0.7848], ["Sc", 0.8993, 0.106, 0.6946], ["Ta", 0.8936, 0.3684, 0.619], ["Sc", 0.7594, 0.012, 0.4726], ["O", 0.9643, 0.4668, 0.5755], ["O", 0.1216, 0.76, 0.7857], ["Sc", 0.6988, 0.9499, 0.7838], ["O", 0.5276, 0.0409, 0.8974], ["O", 0.5102, 0.7913, 0.953], ["O", 0.5984, 0.9456, 0.5901], ["O", 0.0262, 0.8712, 0.8824], ["Sc", 0.9196, 0.4024, 0.7212], ["N", 0.5458, 0.9715, 0.6741], ["O", 0.6288, 0.7918, 0.8769], ["Sc", 0.1873, 0.1446, 0.7483], ["O", 0.9811, 0.4382, 0.8896], ["O", 0.3718, 0.039, 0.6142], ["N", 0.0465, 0.295, 0.6293], ["O", 0.0074, 0.7212, 0.5348], ["Ta", 0.9499, 0.2783, 0.9029], ["O", 0.0793, 0.4881, 0.7137], ["N", 0.3277, 0.032, 0.9508], ["Sc", 0.6121, 0.3645, 0.5682], ["Sc", 0.379, 0.8498, 0.5047], ["Sc", 0.4462, 0.8619, 0.8978], ["Sc", 0.8605, 0.3129, 0.5199], ["Ta", 0.9446, 0.0002, 0.8585], ["O", 0.2739, 0.297, 0.7308], ["O", 0.6093, 0.0667, 0.8131], ["O", 0.6466, 0.526, 0.8244], ["Ta", 0.6878, 0.3908, 0.7783], ["O", 0.2322, 0.4939, 0.5311], ["O", 0.7891, 0.2272, 0.658], ["O", 0.0036, 0.2438, 0.9568], ["O", 0.5371, 0.2853, 0.8773], ["N", 0.7812, 0.9901, 0.7288], ["Ta", 0.7103, 0.6812, 0.842], ["N", 0.2984, 0.2595, 0.4732], ["O", 0.0856, 0.9935, 0.5442], ["O", 0.6164, 0.4909, 0.7303], ["Sc", 0.1725, 0.9323, 0.6771], ["Sc", 0.7593, 0.6521, 0.7397], ["Sc", 0.8649, 0.6102, 0.5512], ["O", 0.3745, 0.3581, 0.5766], ["Sc", 0.6781, 0.4084, 0.8754], ["Sc", 0.7144, 0.7518, 0.9372], ["N", 0.7961, 0.2648, 0.5778]]}, "structure_after_r2scan": {"lattice_angstrom": [[10.99, 0.0, 0.0], [0.0, 10.99, 0.0], [0.0, 0.0, 32.672]], "sites_fractional": [["Si", 0.0205, 0.0264, 0.4221], ["Si", 0.2391, 0.2275, 0.425], ["Si", 0.987, 0.491, 0.4266], ["Si", 0.2829, 0.7746, 0.4189], ["Si", 0.4951, 0.9728, 0.4126], ["Si", 0.7899, 0.2761, 0.426], ["Si", 0.528, 0.5346, 0.4205], ["Si", 0.7309, 0.7401, 0.4182], ["Ge", 0.1261, 0.3742, 0.3842], ["Si", 0.3789, 0.1267, 0.3798], ["Ge", 0.1234, 0.8742, 0.382], ["Si", 0.3815, 0.628, 0.3783], ["Ge", 0.6287, 0.3729, 0.3848], ["Si", 0.8837, 0.1349, 0.38], ["Ge", 0.6274, 0.8638, 0.3711], ["Si", 0.8805, 0.6278, 0.3824], ["Si", 0.0053, 0.2546, 0.3366], ["Ge", 0.2507, 0.0013, 0.3369], ["Si", 0.9997, 0.7482, 0.3378], ["Ge", 0.2504, 0.5, 0.338], ["Si", 0.5039, 0.2518, 0.3382], ["Ge", 0.756, 0.0069, 0.3362], ["Si", 0.495, 0.7458, 0.3326], ["Ge", 0.7541, 0.5016, 0.3384], ["Si", 0.1236, 0.1264, 0.2943], ["Si", 0.3764, 0.3736, 0.2943], ["Si", 0.1236, 0.6264, 0.2943], ["Si", 0.3764, 0.8736, 0.2943], ["Si", 0.6236, 0.1264, 0.2943], ["Si", 0.8764, 0.3736, 0.2943], ["Si", 0.6236, 0.6264, 0.2943], ["Si", 0.8764, 0.8736, 0.2943], ["Si", 0.9986, 0.0014, 0.2532], ["Si", 0.2514, 0.2486, 0.2532], ["Si", 0.9986, 0.5014, 0.2532], ["Si", 0.2514, 0.7486, 0.2532], ["Si", 0.4986, 0.0014, 0.2532], ["Si", 0.7514, 0.2486, 0.2532], ["Si", 0.4986, 0.5014, 0.2532], ["Si", 0.7514, 0.7486, 0.2532], ["Ge", 0.1236, 0.3736, 0.2112], ["Si", 0.3764, 0.1264, 0.2112], ["Ge", 0.1236, 0.8736, 0.2112], ["Si", 0.3764, 0.6264, 0.2112], ["Ge", 0.6236, 0.3736, 0.2112], ["Si", 0.8764, 0.1264, 0.2112], ["Ge", 0.6236, 0.8736, 0.2112], ["Si", 0.8764, 0.6264, 0.2112], ["Si", 0.9986, 0.2486, 0.1682], ["Ge", 0.2514, 0.0014, 0.1682], ["Si", 0.9986, 0.7486, 0.1682], ["Ge", 0.2514, 0.5014, 0.1682], ["Si", 0.4986, 0.2486, 0.1682], ["Ge", 0.7514, 0.0014, 0.1682], ["Si", 0.4986, 0.7486, 0.1682], ["Ge", 0.7514, 0.5014, 0.1682], ["Si", 0.1236, 0.1264, 0.1261], ["Si", 0.3764, 0.3736, 0.1261], ["Si", 0.1236, 0.6264, 0.1261], ["Si", 0.3764, 0.8736, 0.1261], ["Si", 0.6236, 0.1264, 0.1261], ["Si", 0.8764, 0.3736, 0.1261], ["Si", 0.6236, 0.6264, 0.1261], ["Si", 0.8764, 0.8736, 0.1261], ["Si", 0.9991, 0.0018, 0.0813], ["Si", 0.2456, 0.2535, 0.0843], ["Si", 0.0054, 0.4987, 0.0855], ["Si", 0.2493, 0.7512, 0.0799], ["Si", 0.4988, 0.9963, 0.0873], ["Si", 0.7487, 0.2486, 0.086], ["Si", 0.4927, 0.5022, 0.0839], ["Si", 0.75, 0.7519, 0.0863], ["Ge", 0.12, 0.3745, 0.038], ["Si", 0.3784, 0.1265, 0.048], ["Ge", 0.1071, 0.866, 0.0317], ["Si", 0.3765, 0.6236, 0.0368], ["Ge", 0.6163, 0.3683, 0.0445], ["Si", 0.8685, 0.1304, 0.0416], ["Ge", 0.6091, 0.8601, 0.0449], ["Si", 0.8806, 0.6281, 0.0476], ["Si", 0.9506, 0.2902, 0.0009], ["Ge", 0.2666, 0.0006, 0.0021], ["Si", 0.9924, 0.7007, 0.9908], ["Ge", 0.235, 0.5143, 0.9919], ["Si", 0.5216, 0.216, 0.0045], ["Ge", 0.7245, 0.0014, 0.0055], ["Si", 0.5357, 0.7094, 0.9958], ["Ge", 0.7469, 0.5072, 0.0099], ["Ta", 0.46, 0.8835, 0.6285], ["Sc", 0.4324, 0.377, 0.731], ["O", 0.8007, 0.9845, 0.8831], ["O", 0.6157, 0.1144, 0.9859], ["Sc", 0.6144, 0.5927, 0.501], ["O", 0.9084, 0.6946, 0.9485], ["Sc", 0.1784, 0.7825, 0.8465], ["N", 0.8356, 0.452, 0.6702], ["N", 0.7763, 0.9541, 0.5322], ["Sc", 0.4423, 0.138, 0.4827], ["O", 0.8572, 0.397, 0.9843], ["Sc", 0.3963, 0.1643, 0.5724], ["O", 0.501, 0.2781, 0.6858], ["O", 0.2782, 0.5294, 0.6167], ["O", 0.7014, 0.7183, 0.6894], ["N", 0.3437, 0.0312, 0.5219], ["Sc", 0.9476, 0.8847, 0.5182], ["O", 0.7376, 0.459, 0.5277], ["O", 0.1242, 0.6095, 0.8737], ["Sc", 0.6774, 0.3417, 0.6805], ["O", 0.329, 0.4243, 0.8472], ["Sc", 0.3979, 0.2671, 0.8324], ["O", 0.1086, 0.6179, 0.9797], ["O", 0.9279, 0.7066, 0.7406], ["O", 0.2054, 0.1963, 0.5667], ["Sc", 0.0392, 0.1366, 0.5862], ["Sc", 0.6648, 0.101, 0.8662], ["Sc", 0.1647, 0.1344, 0.5074], ["N", 0.7468, 0.7016, 0.5921], ["Sc", 0.0021, 0.8605, 0.7693], ["N", 0.4802, 0.7021, 0.6281], ["O", 0.3592, 0.6839, 0.8784], ["Ta", 0.6934, 0.8981, 0.6849], ["Sc", 0.1578, 0.3234, 0.6838], ["O", 0.885, 0.3851, 0.4417], ["Sc", 0.3856, 0.1313, 0.6731], ["O", 0.8303, 0.4711, 0.7684], ["Ta", 0.4229, 0.1339, 0.9229], ["O", 0.5676, 0.0253, 0.4535], ["O", 0.2813, 0.8319, 0.6358], ["O", 0.0955, 0.9986, 0.6242], ["Sc", 0.209, 0.063, 0.8494], ["O", 0.559, 0.1999, 0.6032], ["O", 0.7647, 0.2625, 0.7364], ["O", 0.0305, 0.2212, 0.7175], ["O", 0.046, 0.5488, 0.4669], ["O", 0.5063, 0.5072, 0.544], ["Sc", 0.2191, 0.9258, 0.5796], ["O", 0.7577, 0.7061, 0.5125], ["O", 0.3106, 0.1821, 0.8832], ["Ta", 0.6743, 0.8144, 0.5529], ["Sc", 0.4177, 0.4005, 0.6377], ["Sc", 0.382, 0.4008, 0.51], ["N", 0.0262, 0.1235, 0.8713], ["O", 0.7831, 0.2394, 0.9034], ["O", 0.4528, 0.2604, 0.9626], ["O", 0.265, 0.0285, 0.7032], ["O", 0.0347, 0.9774, 0.7232], ["Sc", 0.1955, 0.3828, 0.5841], ["Sc", 0.0935, 0.6319, 0.7383], ["O", 0.9575, 0.9916, 0.4659], ["Sc", 0.7137, 0.1045, 0.6074], ["O", 0.2679, 0.1569, 0.8021], ["Sc", 0.3063, 0.6529, 0.6603], ["O", 0.1715, 0.7294, 0.696], ["O", 0.4699, 0.4887, 0.4642], ["N", 0.6585, 0.6227, 0.9811], ["O", 0.3056, 0.9103, 0.8631], ["Sc", 0.655, 0.6211, 0.6375], ["O", 0.7673, 0.2078, 0.4704], ["O", 0.6908, 0.7181, 0.7891], ["N", 0.2821, 0.4827, 0.9404], ["O", 0.3667, 0.4993, 0.6912], ["O", 0.6024, 0.4409, 0.627], ["O", 0.0996, 0.9519, 0.815], ["Ta", 0.2762, 0.5369, 0.887], ["O", 0.8774, 0.6786, 0.8473], ["O", 0.7643, 0.9074, 0.9642], ["O", 0.7339, 0.2676, 0.8258], ["O", 0.8712, 0.9216, 0.8073], ["O", 0.5089, 0.2523, 0.5222], ["N", 0.5225, 0.7527, 0.5289], ["O", 0.1332, 0.1189, 0.438], ["Sc", 0.9499, 0.5876, 0.8954], ["O", 0.2925, 0.2679, 0.6438], ["Sc", 0.3951, 0.6396, 0.569], ["O", 0.389, 0.8799, 0.433], ["O", 0.7755, 0.8507, 0.4473], ["Sc", 0.1508, 0.6435, 0.5099], ["O", 0.0145, 0.2251, 0.5257], ["O", 0.7535, 0.5416, 0.8937], ["N", 0.6337, 0.6347, 0.4373], ["N", 0.2707, 0.7676, 0.5486], ["N", 0.8009, 0.9804, 0.6509], ["O", 0.2477, 0.736, 0.4655], ["O", 0.5135, 0.3121, 0.7841], ["Sc", 0.8766, 0.0879, 0.6993], ["Ta", 0.8904, 0.3583, 0.6204], ["Sc", 0.7536, 0.0119, 0.4728], ["O", 0.9455, 0.4606, 0.5758], ["O", 0.133, 0.7297, 0.7885], ["Sc", 0.6998, 0.9127, 0.7878], ["O", 0.5312, 0.0154, 0.9015], ["O", 0.5124, 0.7833, 0.9526], ["O", 0.5891, 0.9336, 0.5917], ["O", 0.0404, 0.8442, 0.8844], ["Sc", 0.9219, 0.3796, 0.7229], ["N", 0.5225, 0.9557, 0.6762], ["O", 0.6279, 0.7586, 0.8773], ["Sc", 0.1777, 0.122, 0.7471], ["O", 0.9835, 0.4044, 0.8889], ["O", 0.3612, 0.0315, 0.6142], ["N", 0.0485, 0.2953, 0.6279], ["O", 0.0006, 0.7175, 0.5343], ["Ta", 0.952, 0.2472, 0.9045], ["O", 0.0852, 0.462, 0.7176], ["N", 0.3291, 0.0195, 0.9529], ["Sc", 0.6084, 0.3568, 0.5665], ["Sc", 0.3738, 0.8456, 0.5042], ["Sc", 0.4498, 0.8405, 0.8965], ["Sc", 0.8608, 0.3128, 0.5206], ["Ta", 0.9507, 0.9644, 0.859], ["O", 0.2837, 0.2589, 0.725], ["O", 0.6055, 0.0243, 0.818], ["O", 0.6472, 0.4899, 0.825], ["Ta", 0.6879, 0.359, 0.7786], ["O", 0.2373, 0.4967, 0.5335], ["O", 0.7932, 0.217, 0.6558], ["O", 0.0051, 0.2251, 0.9591], ["O", 0.5391, 0.2518, 0.8776], ["N", 0.7535, 0.9738, 0.7318], ["Ta", 0.713, 0.6452, 0.8444], ["N", 0.2945, 0.2562, 0.4726], ["O", 0.079, 0.9904, 0.5427], ["O", 0.6155, 0.4594, 0.7308], ["Sc", 0.1511, 0.9121, 0.6754], ["Sc", 0.7654, 0.6259, 0.7391], ["Sc", 0.8576, 0.6071, 0.5514], ["O", 0.379, 0.35, 0.5768], ["Sc", 0.681, 0.3723, 0.8751], ["Sc", 0.7216, 0.7555, 0.9386], ["N", 0.8024, 0.2516, 0.5771]]}, "definitions": "The barrier for holes is the channel's valence edge less the insulator's, and that for electrons is the insulator's conduction edge less the channel's. By our own rule, the glass's valence edge passes over one filled level for every 20 anions, which in oxides usually puts it 0.2 to 0.7 eV under the highest, and with nitrogen can put it further. Its conduction edge passes over up to as many empty levels that are spread over fewer than ten atoms.", "run_times": ["r²SCAN and HSE06 on the channel's crystal in our DFT code (8 atoms): 120 s on 16 vCPUs (Intel Xeon).", "melt, quench and vibrations of the glass with PET-MAD, 6 runs (102 atoms): 1,749 to 1,848 s each on 4 vCPUs (AMD EPYC).", "r²SCAN relaxation of the glass in our DFT code, 6 runs (102 atoms): 150 to 607 s each on 16 vCPUs (AMD EPYC).", "levels of the glass in our DFT code, once with HSE06 and twice with dielectric-dependent PBE0, 6 runs (102 atoms): 208 to 422 s each on 16 vCPUs (AMD EPYC, Intel Xeon).", "melt and quench of the insulator on the channel with PET-MAD, 10 runs (230 atoms): 471 to 2,065 s each on 16 vCPUs (AMD EPYC, Intel Xeon).", "r²SCAN relaxation of the stack in our DFT code, 10 runs (230 atoms): 174 to 432 s each on 16 vCPUs (AMD EPYC, Intel Xeon)."]}